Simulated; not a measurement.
{"formula": "Ni3CoSe6", "space_group": "R3", "property": "magnetic ground state among collinear orders", "method": {"name": "r²SCAN", "program": "dft", "known_error": "On metals of V to Ni other than oxides and halides in our tests, it told rightly whether a magnet has a net moment or is an antiferromagnet in 82 of 96, made strong magnets' net moments 14% too large on average, and gave moments to 13 of 22 that have no magnetic order. Its competing phases and elements may have used any of our builds. Put on one zero, their energies agreed within 0.13 meV per atom in nine of ten, but about one magnetic run in fifty ended in another state."}, "notes": ["The moments are spins alone, and a site's is that within a sphere whose radius is about 0.4 of its atom's shortest bond.", "A label such as Ni1 counts that element's sites, in the structure's order.", "Moments that are too large can reverse the polarisation's sign, as they do in iron.", "In our tests r²SCAN made most magnetic metals' net moments too large, a few by over half. A weak moment can be several times too large, and even a large one may not be real.", "Without a U, r²SCAN can turn an insulating sulfide or selenide with moments into a metal, as r²SCAN did GaV₄S₈ in our tests, though most such metals had no gap in HSE06 either."], "caution": "Some of these results are doubtful; see the notes after them.", "values": {"magnetic_order": "ferromagnetic", "kind_of_order_is_decided_in_this_method": false, "net_moment_μB_per_formula_unit": 0.9, "magnetisation_T": 0.061, "site_moments_μB": {"Ni1": -0.18, "Ni2": 0.81, "Ni3": -0.19, "Co": 0.52}, "spin_polarisation_at_fermi_level_percent": -16, "list_of_orders": [{"order": "the ground state's order (spins opposed in all of the Ni1–Ni2 pairs at 3.11 Å, all of the Co–Ni3 pairs at 3.11 Å, all of the Co–Ni1 pairs at 3.56 Å, none of the Ni1–Ni3 pairs at 4.40 Å, none of the Co–Ni2 pairs at 4.41 Å and none at 4.44 Å)", "energy_meV_per_magnetic_atom": 0}, {"order": "spins opposed in all of the Ni1–Ni2 pairs at 3.11 Å and all of the Ni1–Ni3 pairs at 4.40 Å (0.3 to 0.8 μB on Ni and 0.1 μB on Co)", "energy_meV_per_magnetic_atom": 3.1}, {"order": "spins opposed in none of the Ni1–Ni2 pairs at 3.11 Å, none of the Co–Ni3 pairs at 3.11 Å, 1/3 of the Co–Ni1 pairs at 3.56 Å, 1/3 of the Ni1–Ni3 pairs at 4.40 Å, 1/3 of the Co–Ni2 pairs at 4.41 Å and 1/3 at 4.44 Å (0.3 to 0.8 μB on Ni and 0.3 μB on Co)", "energy_meV_per_magnetic_atom": 4.1}]}, "structure": {"cell": {"a": 6.119, "c": 15.954}, "sites": [["Ni", "3a", 0, 0, 0], ["Ni", "3a", 0, 0, 0.1949], ["Ni", "3a", 0, 0, 0.4981], ["Co", "3a", 0, 0, 0.6933], ["Se", "9b", 0.0037, 0.698, 0.5974], ["Se", "9b", 0.0245, 0.3553, 0.7624]], "relaxed_in": "r²SCAN", "starting_structure": "a calculated one from the Alexandria database"}, "ground_state": {"method": "r²SCAN", "program": "dft", "energy_above_hull_meV_per_atom": 64}, "notes_on_the_results": {"notes": ["By their coarse meshes of k-points, the list's energies can be several meV off.", "The polarisation is averaged over about 0.1 eV, and is negative since it favours the minority spin.", "The magnetic order is undecided, since the lowest states are too close to rank with confidence. One of them has opposed spins and no net moment, and the values are for another.", "This is the lowest state found from 38 collinear starts. The list's distances and energies, per magnetic atom, are from rougher runs with fewer k-points, on the structure relaxed from parallel spins. With the two compared states relaxed and with the full k-points, the best other state (spins opposed in none of the Ni1–Ni2 pairs at 3.11 Å, none of Co–Ni3 at 3.11 Å, 1/3 of Co–Ni1 at 3.56 Å, 1/3 of Ni1–Ni3 at 4.40 Å, 1/3 of Co–Ni2 at 4.41 Å and 1/3 at 4.44 Å) lies 0.4 meV per magnetic atom higher. The list leaves out further states, from +12.0 up. The atoms that count as magnetic here are 1/3 of the Ni and all of the Co."]}}